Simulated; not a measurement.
{"formula": "Y2Mg5", "space_group": "Ibam", "property": "plasma frequency and Fermi velocity", "method": {"name": "r²SCAN", "program": "The DFT code and BoltzTraP2 26.3.1", "known_error": "In our tests on 28 metals, its plasma frequencies missed the measured ones by 13% in the median and were mostly too high, most of all in the magnets Fe and FeSn, at 1.7 and 2.6 times the measured."}, "notes": ["BoltzTraP2 interpolated the bands from 2158 irreducible k-points. The sums over the Fermi surface are at 300 K, without spin–orbit coupling. The plasma frequency is Drude's, unscreened. All electrons are taken to have one mean free path λ, which isn't calculated. Correlations that make electrons heavier are left out."], "values": {"plasma_frequency_eV": 3.2, "rms_fermi_velocity_1e5_m_per_s": 3.49, "resistivity_times_mean_free_path_1e-16_ohm_m2": 18.1, "lowest_plasma_frequency_eV": 2.94, "highest_plasma_frequency_eV": 3.34, "resistivity_times_mean_free_path_along_best_axis_1e-16_ohm_m2": 16.7, "resistivity_times_mean_free_path_along_worst_axis_1e-16_ohm_m2": 20.4}, "structure": {"cell": {"a": 8.494, "b": 13.69, "c": 6.311}, "sites": [["Y", "8j", 0.1581, 0.4122, 0], ["Mg", "4a", 0, 0, 0.25], ["Mg", "8g", 0, 0.2183, 0.25], ["Mg", "8j", 0.2269, 0.6478, 0]], "relaxed_in": "r²SCAN", "starting_structure": "a calculated one from the Alexandria database"}, "ground_state": {"method": "r²SCAN", "program": "dft", "energy_above_hull_meV_per_atom": 86, "magnetic_order": "none"}, "notes_on_the_results": {"notes": ["The plasma frequency is 3.34 eV along c, 3.29 along a and 2.94 along b, with a root mean square of 3.20. On their own k-mesh, these sums have 0.84 states per eV and atom at the Fermi level.", "The resistivity times λ is 16.7 × 10⁻¹⁶ Ω m² along c, 17.5 along a and 20.4 along b, with a harmonic mean of 18.1."]}, "run_times": {"this_property": ["r²SCAN single point with band energies, 10 runs (14 atoms, 135 k-points): from 9 s (bands at 112 k-points) to 58 s (bands at 1,079 k-points) on 16 vCPUs, summing to 4.8 min.", "BoltzTraP2, band interpolation and Boltzmann transport, 5 runs (14 atoms, 11 bands): from 3 s (48 irreducible k-points) to 24 s (2,158 irreducible k-points) on 4 vCPUs (Intel Xeon), summing to 41 s.", "Together these used 80 vCPU-minutes."]}}